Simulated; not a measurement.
{"conductor": "RuAl (CsCl type)", "space_group": "Pm-3m (221)", "shape": "a free-standing (110) film", "atoms_in_the_bare_cut's_repeat": "Al9Ru9", "cover_on_the_upper_face": "F", "nominal_thickness_nm_at_r²SCAN's_lattice": 1.9, "series": ["The (110) films of RuAl (CsCl type), with F on the upper face", "Covers on the 1.90 nm (110) film of RuAl (CsCl type)"], "about": "The ballistic conductance counts the channels that are open along the current, with the atoms at rest. It's the most that this perfect periodic structure could pass, with ideal contacts, and isn't a resistivity: a real line conducts far less once it's longer than a mean free path, and roughness can scatter its surface's states most.", "method": "Plane-wave PAW DFT in VASP, in r²SCAN, PBEsol and RPBE, at 450 eV, with the datasets F, Al and Ru_pv, about 13 Å of vacuum and no dipole correction. The structure is r²SCAN's, and in PBEsol and RPBE it's scaled evenly to that method's own bulk volume, without being relaxed again. The self-consistent run, which gives the work function, has a Gaussian smearing of 0.06 eV, and k-points that span 60 Å or more. In its fixed potential we took the bands and their slopes at 176 k-points in r²SCAN. Our own script then continued each level linearly across its cell of that mesh, found the chemical potential at 300 K, and averaged the number of open channels over the electrons' energies. The bulk's values are calculated likewise, along the same direction. The nominal thickness is that of a layer that holds the conductor's atoms at the bulk's mean volume for an atom. The adsorption energy is over the bare film and half of a molecule of F2, at 0 K and with no zero-point energy, so a negative one binds. 1 fΩ m² is 10⁻¹⁵ Ω m², and one quantum is 77.5 µS.", "structure_found_by": "It's a flat cut through the crystal. It keeps r²SCAN's bulk lattice along its plane, in the shortest repeat. PBEsol relaxed all its atoms, both as cut and from a shaken start with no symmetry. The shaken one ended no lower, to within 7 meV, so r²SCAN then relaxed the other. Longer repeats and other packings weren't searched, so it needn't be the lowest form, and a real film might reconstruct or break up. One F atom in each repeat was then set on the upper face at 6 places in turn, and the whole film was shaken and relaxed in PBEsol. Those ended up to 0.85 eV apart, and r²SCAN relaxed the lowest, in any symmetry that it nearly had and that cost it no energy. Other coverages, other orders and starts beneath the face weren't tried. The cover has one atom in each repeat of the bare film, or 7.9 per nm². It's perfectly ordered, so it changes the bands but scatters nothing. Its atoms lie 3.0 Å apart, in rows that are 4.2 Å apart and run at 0° to [001] and 90° to [1-10]. r²SCAN's relaxation has 0.1 eV of smearing, and k-points that span 40 Å or more. With those it also tried a start with parallel moments and one with mixed signs. No moment of 0.1 μB stayed that lowers the cell by 3 meV, so the final runs start with no spin. r²SCAN was also searched again with its final run's settings, from parallel and mixed moments, and the lowest settled state is taken if it's over 3 meV lower, in that method alone and with no further relaxation. Another magnetic order may be lower still. The bare film, with which it's compared, is magnetic.", "tests": "Our sums gave free electrons' exact conductance within 1% in one, two and three dimensions, but they can miscount at a node or a small gap, usually upwards, unless the mesh there is very fine. Several metals' bulk conductances are within about 1% of those that a second code, our DFT code, gave by another method, and CoSi's and CuAl2's within 3%. A finer mesh moved most tested bulks' by at most about 1%. In seven films, of Cu, Ru, Mo, NiAl, MoP, CoSi and NbAs, a cutoff of 600 eV, 5 Å more vacuum, denser k-points or a finer mesh for the bands moved r²SCAN's conductance by at most 1.1%, its excess energy by 0.4% and its work function by 0.03 eV (0.7%). ", "lab_check": "The conductance hasn't been checked against measurements. The work functions missed our check, on 24 clean faces of ten elements, in films of 1.5 nm or more, against Derry, Kern and Worth's recommended values (as arXiv:1902.07811 quotes them). On average r²SCAN's were 0.28 eV (5.9%) off, PBEsol's 0.20 eV (4.2%) and RPBE's 0.41 eV (8.7%), mostly too low, where our mark was 5%. Their changes between faces were 38 to 43% off, against a mark of 35%, though about 89% had the right sign.", "doubts": ["Some of these results are doubtful; see the notes after them."], "results": {"r²SCAN": {"ballistic_conductance_along": {"[001]": {"in_quanta_of_2e2_over_h_per_nm_of_width": 27.5, "per_area_of_the_cross_section_per_fOhm_m2": 1.12, "the_bulk's_per_fOhm_m2": 1.27, "over_the_bulk's": 0.886, "over_the_bare_film's": 0.954, "quanta_with_the_chemical_potential_shifted_by_eV": {"-0.2": 28.8, "-0.1": 28.1, "+0.1": 26.3, "+0.2": 23.2}, "percent_in_the_up_spin": 50, "conductivity_over_the_bulk's_if_all_states_had_one_lifetime": 0.699}, "[1-10]": {"in_quanta_of_2e2_over_h_per_nm_of_width": 20.2, "per_area_of_the_cross_section_per_fOhm_m2": 0.825, "the_bulk's_per_fOhm_m2": 1.36, "over_the_bulk's": 0.606, "over_the_bare_film's": 0.89, "quanta_with_the_chemical_potential_shifted_by_eV": {"-0.2": 22.6, "-0.1": 21.4, "+0.1": 18.3, "+0.2": 15.9}, "percent_in_the_up_spin": 49, "conductivity_over_the_bulk's_if_all_states_had_one_lifetime": 0.448}}, "density_of_states_at_the_chemical_potential_per_eV_and_atom_of_the_conductor": 0.794, "the_bulk's_density_of_states": 0.773, "mean_of_the_two_faces'_work_functions_eV": 4.89, "adsorption_energy_eV_per_atom": -3.74, "moments_in_the_atoms'_spheres_muB": {"least": -0.02, "most": 0.32, "sum": 0.49}, "another_state_of_the_spins": {"from": "the relaxation's own state, so the values above are from larger starting moments", "the_cell's_energy_over_the_state_above_eV": 0.004, "moments_muB": "none", "conductance_per_area_per_fOhm_m2": {"[001]": 1.13, "[1-10]": 0.843}}}, "PBEsol": {"lengths_scaled_by": 0.9978, "ballistic_conductance_along": {"[001]": {"in_quanta_of_2e2_over_h_per_nm_of_width": 29.0, "per_area_of_the_cross_section_per_fOhm_m2": 1.19, "the_bulk's_per_fOhm_m2": 1.28, "over_the_bulk's": 0.926, "over_the_bare_film's": 0.966, "quanta_with_the_chemical_potential_shifted_by_eV": {"-0.2": 28.5, "-0.1": 28.2, "+0.1": 27.1, "+0.2": 23.4}, "conductivity_over_the_bulk's_if_all_states_had_one_lifetime": 0.716}, "[1-10]": {"in_quanta_of_2e2_over_h_per_nm_of_width": 20.5, "per_area_of_the_cross_section_per_fOhm_m2": 0.839, "the_bulk's_per_fOhm_m2": 1.37, "over_the_bulk's": 0.612, "over_the_bare_film's": 0.896, "quanta_with_the_chemical_potential_shifted_by_eV": {"-0.2": 22.6, "-0.1": 20.9, "+0.1": 18.1, "+0.2": 15.8}, "conductivity_over_the_bulk's_if_all_states_had_one_lifetime": 0.443}}, "density_of_states_at_the_chemical_potential_per_eV_and_atom_of_the_conductor": 0.863, "the_bulk's_density_of_states": 0.794, "mean_of_the_two_faces'_work_functions_eV": 4.95, "adsorption_energy_eV_per_atom": -3.58}, "RPBE": {"lengths_scaled_by": 1.0125, "ballistic_conductance_along": {"[001]": {"in_quanta_of_2e2_over_h_per_nm_of_width": 28.0, "per_area_of_the_cross_section_per_fOhm_m2": 1.13, "the_bulk's_per_fOhm_m2": 1.24, "over_the_bulk's": 0.909, "over_the_bare_film's": 0.959, "quanta_with_the_chemical_potential_shifted_by_eV": {"-0.2": 28.7, "-0.1": 28.4, "+0.1": 26.3, "+0.2": 22.5}, "conductivity_over_the_bulk's_if_all_states_had_one_lifetime": 0.703}, "[1-10]": {"in_quanta_of_2e2_over_h_per_nm_of_width": 20.2, "per_area_of_the_cross_section_per_fOhm_m2": 0.814, "the_bulk's_per_fOhm_m2": 1.33, "over_the_bulk's": 0.613, "over_the_bare_film's": 0.884, "quanta_with_the_chemical_potential_shifted_by_eV": {"-0.2": 22.3, "-0.1": 20.9, "+0.1": 17.8, "+0.2": 15.3}, "conductivity_over_the_bulk's_if_all_states_had_one_lifetime": 0.451}}, "density_of_states_at_the_chemical_potential_per_eV_and_atom_of_the_conductor": 0.92, "the_bulk's_density_of_states": 0.855, "mean_of_the_two_faces'_work_functions_eV": 4.77, "adsorption_energy_eV_per_atom": -3.27}}, "agreement_on_the_conductance_per_area": {"[001]": {"range_across_methods_as_percent_of_their_mean": 6, "it_is": "below the bulk's in every method"}, "[1-10]": {"range_across_methods_as_percent_of_their_mean": 3, "it_is": "below the bulk's in every method"}}, "inside_the_film": {"about": "In r²SCAN. The shares of the conductance along [001] weigh each state by its projections on the atoms' spheres, which favour d orbitals.", "layers": 9, "spacings_of_the_top_layers_in_the_bulk_and_here_A": [[2.109, 2.076], [2.109, 2.099], [2.109, 2.117]], "the_cover": {"atoms_per_nm2": 7.9, "height_over_the_conductor's_highest_atom_A": 1.28, "bonds_within_1.25_times_its_shortest_A": {"Al": [1.97, 1.97]}, "percent_of_the_conductance": 0.3}, "percent_of_the_conductance_by_layer_from_the_top": [["AlRu", 10.8], ["AlRu", 11.2], ["AlRu", 9.5], ["AlRu", 12.1], ["AlRu", 11.5], ["AlRu", 11.5], ["AlRu", 10.4], ["AlRu", 10.8], ["AlRu", 11.9]]}, "structure_in_r²SCAN": {"repeat_A": [[2.983, 0.0, 0.0], [0.0, 4.2186, 0.0]], "currents'_directions": {"[001]": [1.0, 0.0, 0.0], "[1-10]": [0.0, 1.0, 0.0]}, "atoms_A": [["Al", 1.564, 2.016, 7.545], ["Ru", 0.072, -0.094, 7.513], ["Al", 1.564, -0.094, 9.61], ["Ru", 0.072, 2.015, 9.63], ["Al", 1.564, 2.014, 11.727], ["Ru", 0.072, -0.096, 11.716], ["Al", 1.564, -0.098, 13.827], ["Ru", 0.072, 2.011, 13.838], ["Al", 1.564, 2.008, 15.954], ["Ru", 0.072, -0.101, 15.935], ["Al", 1.564, -0.106, 18.034], ["Ru", 0.072, 2.003, 18.07], ["Al", 1.564, 1.996, 20.201], ["Ru", 0.072, -0.113, 20.138], ["Al", 1.564, -0.125, 22.195], ["Ru", 0.072, 1.992, 22.341], ["Al", 1.564, 2.036, 24.449], ["Ru", 0.072, -0.087, 24.239], ["F", 0.072, 1.903, 25.727]]}, "notes_on_the_results": {"doubts": ["It has moments in r²SCAN, unlike the bulk in these runs. r²SCAN tends to overestimate a metal's moments, so they may be too large or spurious.", "Only r²SCAN's values are of a state with spin, as the other methods' final runs have none, which is part of their spread.", "In r²SCAN its moments gain under 5 meV, and weren't checked on denser k-points, so the state with no spin may be as low.", "In r²SCAN two starts ended in different states of the spins. ", "Of the bare film. The methods differ by over half on the largest moment, which is part of their spread."]}, "run_times": ["r²SCAN relaxation of a bulk crystal, in VASP (2 atoms): 20 s on 16 vCPUs (AMD EPYC).", "r²SCAN bands of a bulk crystal, in VASP (2 atoms): 431 s on 16 vCPUs (Intel Xeon).", "PBEsol relaxation of a bulk crystal, in VASP, 2 runs (2 atoms): 6 to 12 s each on 16 vCPUs (AMD EPYC, Intel Xeon).", "PBEsol bands of a bulk crystal, in VASP (2 atoms): 132 s on 16 vCPUs (Intel Xeon).", "RPBE relaxation of a bulk crystal, in VASP, 2 runs (2 atoms): 7 to 16 s each on 16 vCPUs (AMD EPYC).", "RPBE bands of a bulk crystal, in VASP (2 atoms): 176 s on 16 vCPUs (Intel Xeon).", "PBEsol relaxation of a film, in VASP, 9 runs (18 to 19 atoms): 187 to 3,455 s each on 16 vCPUs (AMD EPYC, Intel Xeon).", "r²SCAN relaxation of a film, in VASP, 3 runs (18 to 19 atoms): 926 to 2,804 s each on 16 vCPUs (AMD EPYC).", "r²SCAN single point of a film, in VASP, 10 runs (18 to 19 atoms): 1,362 to 10,542 s each on 16 vCPUs (AMD EPYC, Intel Xeon).", "r²SCAN bands of a film, in VASP, 3 runs (18 to 19 atoms): 3,653 to 19,026 s each on 16 vCPUs (AMD EPYC, Intel Xeon).", "r²SCAN single point of a bulk crystal, in VASP (2 atoms): 220 s on 16 vCPUs (AMD EPYC).", "PBEsol bands of a film, in VASP, 2 runs (18 to 19 atoms): 1,593 to 2,502 s each on 16 vCPUs (AMD EPYC, Intel Xeon).", "PBEsol single point of a film, in VASP, 2 runs (18 atoms): 738 to 1,541 s each on 16 vCPUs (AMD EPYC, Intel Xeon).", "PBEsol single point of a bulk crystal, in VASP (2 atoms): 42 s on 16 vCPUs (AMD EPYC).", "RPBE bands of a film, in VASP, 2 runs (18 to 19 atoms): 1,397 to 3,038 s each on 16 vCPUs (AMD EPYC, Intel Xeon).", "RPBE single point of a film, in VASP, 2 runs (18 atoms): 1,406 to 1,559 s each on 16 vCPUs (AMD EPYC).", "RPBE single point of a bulk crystal, in VASP (2 atoms): 80 s on 16 vCPUs (AMD EPYC).", "PBEsol relaxation of a film, in VASP, which ended unfinished, 3 runs (19 atoms): 3,158 to 4,289 s each on 16 vCPUs (AMD EPYC, Intel Xeon).", "r²SCAN relaxation of a molecule, in VASP, 2 runs (2 atoms): 22 to 31 s each on 16 vCPUs (AMD EPYC).", "r²SCAN single point of a molecule, in VASP (2 atoms): 42 s on 16 vCPUs (AMD EPYC).", "PBEsol relaxation of a molecule, in VASP, 2 runs (2 atoms): 6 to 47 s each on 16 vCPUs (AMD EPYC).", "PBEsol single point of a molecule, in VASP (2 atoms): 12 s on 16 vCPUs (AMD EPYC).", "RPBE relaxation of a molecule, in VASP, 2 runs (2 atoms): 8 to 17 s each on 16 vCPUs (AMD EPYC).", "RPBE single point of a molecule, in VASP (2 atoms): 12 s on 16 vCPUs (AMD EPYC)."]}